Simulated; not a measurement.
{"formula": "WMnP", "space_group": "Pnma", "property": "magnetocrystalline anisotropy and orbital moments", "method": {"name": "r²SCAN with spin–orbit coupling, in the projected form, by second variation, summed by tetrahedra, without the spins' canting", "program": "dft", "known_error": "On 20 ferromagnetic metals in our tests, given their measured structures and orders, it had the measured easy direction for 16 and the anisotropy constant within a factor of two for 10, but another order can reverse its sign. r²SCAN has no unique form for spins that can tilt. On 60 random magnets with small cells, in the DFT code but with smearing, older PAW data and coarser k-meshes, the spin–orbit part in its multicollinear form, which we trust less, differed from the projected form's by a median of 21%, and had the other sign for 6."}, "notes": ["With so heavy an element, second variation can be a third off a self-consistent result.", "The anisotropy is for 0 K, and includes the dipolar energy. We haven't tested the orbital moments against measurements.", "The remaining notes are on the crystal's structure and ground state.", "r²SCAN can give a metal moments that are too large, or that the real one lacks, and can choose the wrong order."], "structure": {"cell": {"a": 5.793, "b": 3.733, "c": 6.98}, "sites": [["W", "4c", 0.0408, 0.25, 0.1681], ["Mn", "4c", 0.1382, 0.25, 0.5543], ["P", "4c", 0.2534, 0.25, 0.865]], "relaxed_in": "r²SCAN", "starting_structure": "a calculated one from the Alexandria database"}, "values": {"anisotropy_constant_MJ_per_m3": 3.37, "anisotropy_energy_meV_per_magnetic_atom": 0.79, "easy_axis": "c", "hard_axis": "a", "direction_is_clear_of_the_k_point_error": true, "orbital_moments_μB": {"spins along c": {"W": -0.031, "Mn": 0.059}, "spins along b": {"W": -0.009, "Mn": 0.093}}}, "ground_state": {"method": "r²SCAN", "program": "dft", "energy_above_hull_meV_per_atom": 107, "magnetic_order": "antiferromagnetic"}, "notes_on_the_results": {"notes": ["In the calculated order, spins are parallel out to 3.73 Å, and opposed in all of the Mn–Mn pairs at 3.98 Å and in all at 4.16 Å. The real crystal's pattern can be another.", "Spin–orbit coupling is added to the collinear state by second variation. In r²SCAN the spin moments within atomic spheres are W ±0.27, Mn ±2.11 μB.", "The easiest direction is c. Spins along b cost 0.79 meV per magnetic atom more, and along a, the hardest, 0.92. The barrier between the first two is K = 3.37 MJ/m³, to within about 0.20 from the k-points and how they are summed.", "In meV per magnetic atom, the energy along b less that along c is made of +0.88 from spin–orbit coupling in second variation with smearing, −0.03 from removing the smearing and −0.06 from the dipolar fields between the atoms (without a sample's shape). Half the change in each element's spin–orbit energy is W +0.81, Mn +0.09, P +0.00. That splits what two elements cause together equally between them, and would add up to the first part if second order were exact.", "Orbital moments are means over a site's atoms, projected on orthogonalised (Löwdin) atomic orbitals, in second variation, and positive where parallel to the atom's spin.", "The dipolar part is summed over the spin density of the run without spin–orbit coupling. It leaves out each atom's field on itself, taking an atom to be all the points that lie nearest to it.", "In its projected form, r²SCAN sees the spin density only along the direction that is being tested, so a tilt of the spins away from that direction has no exchange field. Symmetry lets the spins cant when they lie along some of these directions. The projected form leaves out the energy of that canting, which can exceed the whole anisotropy, and reverse its sign.", "The finest k-mesh has 2,048 points. The directions' energies are summed on it by tetrahedra, which have no smearing but converge more slowly with the k-mesh. The density, the spin and orbital moments and the elements' shares have a Gaussian smearing of 0.1 eV. The PAW data and the cutoff, of 528 eV, are the defaults of the DFT code."]}, "run_times": {"this_property": ["r²SCAN single point (12 atoms, 256 k-points, spin-polarised): 55 s on 8 vCPUs (Intel Xeon).", "NumPy and SciPy, dipolar sum over the spin density: 10 s on 8 vCPUs (Intel Xeon).", "r²SCAN single point with force-theorem magnetic anisotropy, continued from the converged state (12 atoms, 256 k-points, 2,048-point k-mesh for the non-self-consistent bands, spin-polarised): 12 min on 8 vCPUs (Intel Xeon).", "Together these used 1.8 vCPU-hours."]}}